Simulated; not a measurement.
{"formula": "Zr2Pd3Pt4", "space_group": "C2/m", "property": "Bader charges", "method": {"name": "r²SCAN, with Bader's analysis of the density", "program": "our DFT code", "known_error": "In our tests on over 100 crystals, our DFT code's and VASP's mean charges of an element differed by 0.01 e in the median, and by about 0.3 e at most, in perchlorates, where our DFT code's match a calculation with all the electrons."}, "notes": ["Sites are numbered by element in the order of the structure's list, and are given only where an element's atoms differ by 0.05 e or more.", "A Bader charge is not an oxidation state: in a salt it's usually smaller, and in an alloy it also counts how the atoms share the space.", "Our own script averages the atoms' charges, and gives any maximum of the density on a bond between two like atoms of a non-metal or metalloid to those atoms.", "Electrons between the atoms, as in an electride, count as an atom's unless the density has a maximum there.", "The values leave out spin–orbit coupling."], "structure": {"cell": {"a": 9.049, "b": 4.028, "c": 8.439, "beta": 108.86}, "sites": [["Zr", "4i", 0.3311, 0, 0.7761], ["Pd", "2a", 0, 0, 0], ["Pd", "4i", 0.3373, 0, 0.4495], ["Pt", "4i", 0.0009, 0, 0.6652], ["Pt", "4i", 0.3343, 0, 0.1085]], "relaxed_in": "r²SCAN", "starting_structure": "a calculated one from the Alexandria database"}, "values": {"mean_charges_e": {"Zr": 1.9, "Pd": -0.33, "Pt": -0.7}, "charges_of_unlike_sites_e": {"Pt1": -0.66, "Pt2": -0.74}, "mean_basin_volumes_Å3": {"Zr": 11.9, "Pd": 15.9, "Pt": 18.5}}, "ground_state": {"method": "r²SCAN", "program": "our DFT code", "energy_above_hull_meV_per_atom": 72, "magnetic_order": "none"}, "run_times": {"this_property": ["Our DFT code, r²SCAN single point with Bader charges (9 atoms, 675 k-points): 30 s on 16 vCPUs (Intel Xeon)."]}}